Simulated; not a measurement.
{"formula": "YBiHgO4", "space_group": "C2/m", "property": "orbital make-up of the electronic states", "method": {"name": "r²SCAN, with Löwdin's projections of the states", "program": "our DFT code", "known_error": "In our tests on 61 crystals, our DFT code and VASP agreed within 0.05 eV on a centre and 1 point on a share nine times in ten, but another choice of orbitals often changes a share by 10 to 60% of itself, and typically moves a centre by 0.1 eV, or by 0.3 for an early metal's d and 0.7 for a metal's p."}, "notes": ["Our DFT code projects the states on free atoms' orbitals, made orthogonal by Löwdin's method, and our own script averages over energy, so counts and shares are approximate.", "A shell's centre is the mean energy of the middle 80% of its filled states, over all its element's atoms, and its marks are the means around their 10% and 90% points. Its count includes its share of the bonds, so a formally empty shell has one too.", "What a shell has below the lowest energy that is counted, as in the 2s bands of N, O and F, is left out, so its count can be short.", "Energies are from the valence-band top, and states are counted down to −12 eV, or −17 for Bi 6s and Hg 5d. A shell may have gaps between its marks, so its centre is a mean and needn't be a level. Weight in a distant band can pull a mark far out, and the centre too.", "The shares of the highest filled and the lowest empty state are means over any states that are degenerate with them. Those within 0.3 eV can differ, since a flatter band nearby can outweigh that state.", "The d shell of Y is wide enough to take in part of the neighbours' states, so its weight in the filled states can be too high.", "These states are calculated without spin–orbit coupling, which would split Bi 6p and Hg 5d.", "The remaining notes are on the crystal's structure and ground state.", "With spin–orbit coupling a gap in r²SCAN is usually too narrow, so it needn't be nearer the real one than the gap without."], "caution": "Some of these results are doubtful; see the notes after them.", "values": {"filled_shells": {"Y 4d": {"electrons_per_atom": 1.2, "centre_eV": -2.93, "lower_mark_eV": -5.2, "upper_mark_eV": -1.4}, "Bi 6s": {"electrons_per_atom": 1.8, "centre_eV": -8.33, "lower_mark_eV": -10.2, "upper_mark_eV": -0.7}, "Bi 6p": {"electrons_per_atom": 1.3, "centre_eV": -3.93, "lower_mark_eV": -6.0, "upper_mark_eV": -2.1}, "Hg 5d": {"electrons_per_atom": 9.7, "centre_eV": -6.76, "lower_mark_eV": -7.5, "upper_mark_eV": -4.8}, "O 2p": {"electrons_per_atom": 5.0, "centre_eV": -2.56, "lower_mark_eV": -5.5, "upper_mark_eV": -1.0}}, "shares_within_0.3_eV_of_the_valence_band_top_percent": {"O 2p": 76, "Bi 6s": 16, "Hg 5d": 2, "Bi 6p": 2, "Y 4d": 1, "the rest": 3}, "shares_within_0.3_eV_of_the_conduction_band_bottom_percent": {"O 2p": 28, "Bi 6p": 17, "Hg 5d": 9, "Y 4d": 3, "Bi 6s": 2, "the rest": 41}, "shares_of_the_highest_filled_state_percent": {"O 2p": 76, "Bi 6s": 17, "Hg 5d": 2, "Bi 6p": 2, "Y 4d": 1, "the rest": 2}, "shares_of_the_lowest_empty_state_percent": {"Bi 6p": 22, "O 2p": 20, "Hg 5d": 7, "Bi 6s": 3, "Y 4d": 1, "the rest": 46}}, "structure": {"cell": {"a": 13.516, "b": 3.686, "c": 10.448, "beta": 122.12}, "sites": [["Y", "4i", 0.1258, 0, 0.467], ["Bi", "4i", 0.345, 0, 0.2004], ["Hg", "4i", 0.3919, 0, 0.8384], ["O", "4i", 0.0808, 0, 0.6498], ["O", "4i", 0.2667, 0, 0.3999], ["O", "4i", 0.3166, 0, 0.9575], ["O", "4i", 0.4603, 0, 0.7092]], "relaxed_in": "r²SCAN", "starting_structure": "a calculated one, made by putting other elements into a structure from the Materials Project or the Crystallography Open Database and relaxing it with the learned potential PET-OMat"}, "ground_state": {"method": "r²SCAN", "program": "our DFT code", "energy_above_hull_meV_per_atom": 39, "magnetic_order": "none"}, "notes_on_the_results": {"notes": ["The rest of the states lies in shells that aren't named, such as most elements' outer s, or in no orbital, as between the atoms. At the conduction-band bottom it is so large that the named shells are a poor description. Most metals' empty p shells aren't projected on, so their neighbours' counts and shares take in part of that weight.", "The remaining notes are on the crystal's structure and ground state.", "Without spin–orbit coupling, a wide gap in r²SCAN of an oxide of Bi is typically within about 10% of the measured edge of absorption."]}, "run_times": {"this_property": ["Our DFT code, r²SCAN single point with density of states (14 atoms, 7×7×7 k-mesh, 16×16×16 k-mesh for the density of states): 52 s on 16 vCPUs (AMD EPYC)."]}}